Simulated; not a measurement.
{"formula": "CdZnS2", "space_group": "Cm", "property": "surface energy and band edges", "of": {"face": "(3 0 -1)", "terminations": ["Cd2Zn2S3, with S at 0.14 Å beneath it as cut", "S, with Cd2Zn2S3 at 0.14 Å beneath it as cut"]}, "method": {"name": "r²SCAN on a slab, with HSE06 for the band edges that are marked so", "program": "dft", "known_error": "In our tests on ten faces, ionisation energies were on average 0.4 eV off in HSE06 and 0.8 in r²SCAN, and up to 1.1 and 1.7 too low (MgO), and seven faces' affinities 0.3 and 0.4 eV off on average, and up to 0.9 and 1.2; the surface energy is untested."}, "notes": ["The cut breaks 4.5 Cd–S (2.53 to 2.54 Å) and 4.5 Zn–S (2.33 to 2.34 Å) bonds per nm², for the two new faces together.", "The slab's two sides differ, so its energy and stress are their means, and any pair of numbers is in the order of the terminations.", "The slab is bare and stoichiometric. A learned potential (PET-OMat) chose its cut and starting positions, from which r²SCAN relaxed it, with its middle held. A reconstruction may have been missed.", "The remaining notes are on the crystal's structure and ground state.", "The gap in r²SCAN is typically 20 to 30% too narrow, by our tests."], "values": {"mean_surface_energy_J_per_m2": 0.51, "ionisation_energy_eV": [6.32, 6.24], "electron_affinity_eV": [4.39, 4.3], "ionisation_energy_hse06_eV": [6.72, 6.63], "electron_affinity_hse06_eV": [4.18, 4.09], "mean_tensile_surface_stress_averaged_over_directions_N_per_m": 0.2, "outer_atoms_move_out_from_slab_middle_A": [{"S": 0.15, "Cd": -0.42, "Zn": -0.46}, {"S": 0.08}]}, "structure": {"cell": {"a": 13.169, "b": 3.954, "c": 6.942, "beta": 99.64}, "sites": [["Cd", "2a", 0, 0, 0], ["Cd", "2a", 0.2431, 0, 0.7322], ["Zn", "2a", 0.4918, 0, 0.4828], ["Zn", "2a", 0.7483, 0, 0.245], ["S", "2a", 0.1955, 0, 0.0718], ["S", "2a", 0.4381, 0, 0.7856], ["S", "2a", 0.6717, 0, 0.5258], ["S", "2a", 0.9286, 0, 0.3181]], "relaxed_in": "r²SCAN", "starting_structure": "a calculated one from the Alexandria database", "slab": {"atoms": 72, "thickness_A": 17.9, "surface_cell": {"a": 3.95, "b": 22.7, "gamma": 90.0}}}, "ground_state": {"method": "r²SCAN", "program": "dft", "energy_above_hull_meV_per_atom": 14, "magnetic_order": "none"}, "notes_on_the_results": {"notes": ["The remaining notes are on the crystal's structure and ground state.", "Another structure of this formula, one built by analogy in space group I-42d, lies 6 meV per atom below the crystal."]}, "run_times": {"this_property": ["The learned potential PET-OMat, first guess at the structure, which DFT may not use (8 atoms): 9 s on 4 vCPUs (Intel Xeon).", "The learned potential PET-OMat, screening and relaxations of candidate slabs, 3 runs (at most 128 atoms): from 47 s (1 face) to 4.2 min (15 faces) on 16 vCPUs (AMD EPYC), summing to 6.3 min.", "r²SCAN relaxation in a fixed cell, 6 runs (cell with vacuum): from 25 s (48 atoms, 6 k-points, 4 steps) to 64 s (72 atoms, 5 k-points, 5 steps) on 16 vCPUs (AMD EPYC), summing to 4.2 min.", "r²SCAN single point, 9 runs (cell with vacuum): from 14 s (48 atoms, 4 k-points) to 2.4 min (72 atoms, 6 k-points) on 16 vCPUs, summing to 6.4 min.", "r²SCAN single point, 5 runs: from 13 s (8 atoms, 78 k-points) to 38 s (48 atoms, 2 k-points, cell with vacuum) on 4 vCPUs, summing to 1.9 min.", "r²SCAN single point with band energies, 3 runs (72 atoms, 6 k-points, cell with vacuum): from 1.8 min to 2.2 min (both of those: bands at 17 k-points) on 16 vCPUs (AMD EPYC), summing to 5.9 min.", "r²SCAN single point with band energies, 2 runs (8 atoms, bands at 1 k-point): 7 s (64 k-points) and 13 s (48 k-points) on 4 vCPUs.", "HSE06 single point, 4 runs: from 9 s (8 atoms, 64 k-points) to 2.4 min (48 atoms, 4 k-points, cell with vacuum) on 16 vCPUs (AMD EPYC), summing to 4.6 min.", "Together these used 7.4 vCPU-hours.", "These runs were for 3 cuts of its faces together."]}}